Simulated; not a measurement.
{"formula": "MgBe2S3", "space_group": "Cc", "property": "point defect", "of": {"defect": "interstitial Be"}, "method": {"name": "r²SCAN supercell at one k-point, searched from several starting structures in PBEsol, corrected for its size, and set against HSE06's band edges", "program": "VASP 6.6.1, with our DFT code for the band edges and the permittivity, and pydefect 0.10.1 for the correction", "known_error": "This sort of defect wasn't checked systematically, but donors' levels deeper than 0.1 eV were 0.4 eV from measured ones on average, and anion vacancies' 0.6 eV; formation energies were 0.5 eV off for Schottky and Frenkel pairs, nearly all in halides, and a like calculation of neutral oxygen vacancies was 0.8 eV off."}, "notes": ["Charges from +2 to −2 were calculated, in a supercell of 48 atoms whose images lie 9.5 Å apart. There, at one mean-value k-point, away from Γ, VASP relaxed eleven defect structures with PBEsol, and then, with r²SCAN, the best at each charge that the defect held. A relaxation stops, often at its first step in the second functional, once it is predicted to gain under 4 meV more in the first or 8 meV in the second, and that gain is counted. One that runs out of steps may have up to 50 meV left. The size correction (after Kumagai and Oba) uses a static permittivity of 7.2 to 7.5 by axis.", "The remaining notes are on the crystal's structure and ground state.", "The gap in r²SCAN is typically 20 to 30% too narrow, by our tests."], "caution": "Some of these results are doubtful; see the notes after them.", "structure": {"cell": {"a": 6.264, "b": 10.977, "c": 6.203, "beta": 108.31}, "sites": [["Mg", "4a", 0, 0.0883, 0], ["Be", "4a", 0.0028, 0.4168, 0.994], ["Be", "4a", 0.4956, 0.243, 0.9931], ["S", "4a", 0.3538, 0.3978, 0.0944], ["S", "4a", 0.3583, 0.2302, 0.627], ["S", "4a", 0.4072, 0.0803, 0.1303]], "relaxed_in": "r²SCAN", "starting_structure": "a calculated one from the Alexandria database"}, "values": {"host_band_gap_eV": 4.12, "stable_charges": null, "transition_levels": [{"charges": "+2/+1", "above_valence_band_eV": null, "below_conduction_band_eV": null}, {"charges": "+1/0", "above_valence_band_eV": null, "below_conduction_band_eV": null}, {"charges": "0/-1", "above_valence_band_eV": 3.71, "below_conduction_band_eV": 0.4}, {"charges": "-1/-2", "above_valence_band_eV": 4.09, "below_conduction_band_eV": 0.02}], "formation_energy_with_fermi_level_at_valence_band_top_eV": {"+2": -2.58, "+1": null, "0": 4.06, "-1": 7.77, "-2": 11.86}, "formation_energy_with_fermi_level_in_mid_gap_eV": 1.54, "growth_for_these_energies": {"favours_the_defect": "most", "chemical_potentials_from_elements_at_0_K_eV": {"Be": 0.0}, "in_equilibrium_with": ["the phases into which the crystal would decompose, in its place", "elemental Be"]}, "opposite_growth": {"chemical_potentials_from_elements_at_0_K_eV": {"Be": -2.44}, "in_equilibrium_with": ["the phases into which the crystal would decompose, in its place", "elemental S", "solid BeS from the Materials Project"], "adds_to_formation_energy_eV": 2.44}, "unpaired_electrons": {"+2": 0, "+1": 1, "0": 0, "-1": 1, "-2": 0}}, "ground_state": {"method": "r²SCAN", "program": "our DFT code", "energy_above_hull_meV_per_atom": 66, "magnetic_order": "none"}, "notes_on_the_results": {"notes": ["Aligned by the mean electrostatic potential, HSE06's valence-band top lies 0.44 eV below r²SCAN's, and its conduction-band bottom 0.06 eV above r²SCAN's, whose gap is 3.61 eV with the supercell's settings. Unless it is said below, a deep level stays put while those edges move, so its depth changes by that edge's shift.", "At a charge of +2, it has 4 S at 2.11 to 2.15 Å. At a charge of 0, it has 2 S at 1.99 to 2.36 Å and 2 Be at 2.11 to 2.41 Å, and 2 S atoms have moved 0.5 to 0.7 Å off their sites. At a charge of −1, with one unpaired electron and 44% of the atoms' spin on one Be, it has 2 Be at 1.97 to 2.57 Å, 2 S at 1.97 to 2.24 Å and 2 Mg at 2.63 to 2.85 Å, and one S atom has moved 0.8 Å away from it. At a charge of −2, it has 2 Be at 1.98 to 2.06 Å, 2 S at 2.03 to 2.21 Å and 3 Mg at 2.59 to 2.77 Å, and one S atom has moved 1.0 Å away from it. At a charge of +1 the defect has the localised electron. 32% of its orbital is on one Be, with 30% in all on two S and 11% on another Be nearby. The first Be's 4 bonds to S, of 2.11 to 2.15 Å, change by between −0.08 and +0.69 Å. The Be moves 0.36 Å relative to those neighbours.", "These energies put the crystal 66 meV per atom above its competing phases of other formulas, so it is taken as level with them, which narrows the chemical potentials' range or fixes them.", "The following capture's numbers are only for information, and aren't settled, since the energy of one of its two charges isn't. At a charge of +1 the defect can capture a hole from the valence-band top, which frees 3.23 eV. The atoms then move, by 4.1 amu^½ Å in mass-weighted distance, and give 1.58 eV to phonons, so the emission peaks at 1.64 eV. Of that relaxation, 0.29 eV is the correction for the cell's size, mostly for the ions' polarisation beyond it. The motion and its forces are only those within the cell. By the forces that set off that motion, the phonons' mean energy is 43 meV, and so the Huang–Rhys factor is 37. That makes the band 0.62 eV wide at half its height in the cold, and 0.75 eV at 300 K. The two states' parabolas cross 0.43 eV up, which is the classical barrier to capture without light. Any error in HSE06's gap passes into these energies.", "That near the conduction-band bottom, and at so high a charge, (−1/−2) may not lie in the gap at all, given the error of the correction for the cell's size. At a charge of −1 or −2 the defect has more electrons than its kind usually holds. The extra electrons may be trapped on the host's atoms beside it, and no run shows whether they would be lower if trapped far away.", "At a charge of +1 the electron is loosely trapped. In our tests such ones came out up to 1.1 eV deeper than in HSE06, so that charge's energy and levels aren't settled.", "These numbers aren't settled, and are only for information. The charges that came out stable are +2, +1, 0, −1 and −2. With the Fermi level at the valence-band top, the formation energy came out at 0.65 eV at a charge of +1. A localised carrier's energy is from an orbital of the distorted cell without it, and moves with its band edge from r²SCAN to HSE06. Counted from the valence-band top, the runs put the level (+2/+1) at 3.23 eV and the level (+1/0) at 3.40 eV.", "With the Fermi level less than 1.29 eV above the valence-band top its energy is below zero, so it would form until it had pushed the Fermi level back. No growth is in equilibrium with so unstable a crystal. Its own atoms' chemical potentials are on average 0.07 eV higher than those that are used, and one element's may be many times that, which would shift the formation energies, but not the levels.", "The level (−1/−2) lies inside r²SCAN's own conduction band, and would leave the gap if it moved with that edge to HSE06's. Each charge's spin was chosen at a k-point that splits degenerate levels, and in PBEsol unless another came close there, so a higher one may be the true one. Only its likeliest places were calculated, so a lower one may have been missed. Only the nearest neighbours are listed, so longer bonds may be left out. HSE06 often makes so wide a gap too narrow, by a few tenths of an eV or, in the widest, by over 2 eV, so levels may lie further from one edge or both than is given, and one just inside the true gap may be missed. The edges' error also passes into the formation energies of charged states, and of those with a shallow or localised carrier."]}, "run_times": {"this_property": ["Our DFT code, r²SCAN single point (12 atoms, 60 k-points): 6 s on 4 vCPUs (AMD EPYC).", "Our DFT code, HSE06 single point with band energies (12 atoms, 3×3×3 k-mesh, bands at 2 k-points): 29 s on 16 vCPUs (AMD EPYC).", "Our DFT code, r²SCAN single point with band energies (12 atoms, 108 k-points, bands at 4 k-points): 7 s on 16 vCPUs (Intel Xeon).", "Our DFT code, r²SCAN DFPT Γ-point phonons, permittivity and Born charges with their ground state (12 atoms, 60 k-points, further k-points of its own for the field's response): 31 s on 16 vCPUs (Intel Xeon).", "pydefect, finite-size charge corrections, 17 runs: 2 to 3 s each on 4 vCPUs, summing to 38 s.", "Its runs, timed or not, include those on the perfect crystal, and any on an element, but not those behind its hull of competing phases."]}}